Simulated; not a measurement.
{"material": "amorphous SiO₂/largely crystalline HfO₂ with an oxide layer of 75% Nb and 25% Mg", "family": "dipole layers between amorphous silica and largely crystalline hafnia", "design": {"dopant": "Mg", "codopant": "Nb", "share": 75}, "added_cations_1e14_per_cm2": {"Mg": 1.81, "Nb": 5.44}, "method": "Learned potentials made this structure. NEP89 quenched the two films, and PET-MAD relaxed them, and then, with every mass set to 25 u, melted the middle of the stack at 5000 K, held it at 3200 K for 4.5 ps, cooled it to 1400 K in 9 ps and then to 100 K, and relaxed it. r²SCAN at 500 eV (PAW, Γ point, dipole correction) then relaxed it for up to 12 steps, towards 0.12 eV/Å. Atoms tagged 0 stayed where the potentials put them, and those tagged 2 moved as one body. The undoped stacks' and crystalline oxides' values were calculated beforehand in the DFT code, with the same PAW files. A threshold shift is the vacuum step of a blank, which is the same stack with a layer of HfO₂, less this stack's.", "check_against_measurements": "This method missed its check: for six elements, differences between mean shifts were 0.32 V off, where 0.25 was allowed and predicting no change gives 0.44. That supports a large change's direction, and not its size. The other quantities are unchecked. No measured shift was compared for Nb.", "limits": "There is no silicon channel, gate metal or fixed charge, and the layer was put at the interface by hand. The potentials have no explicit long-range electrostatics. PET-MAD's energies favour large dipoles more than r²SCAN's do, so it probably exaggerates differences between layers. The slab's free faces can set its gap. The melt's height is fixed by an assumed volume for each oxide, which the added thickness mostly repeats.", "note": "This is one small glass. Its step scatters from glass to glass by 0.6 to 1.2 V, depending on the layer, so only the mean of many is a prediction. A state's shares are as the DFT code divides it among the atoms, and another division would give other shares.", "zero_of_the_shifts": "The blank only adds HfO₂ to HfO₂, which should shift nothing, yet its vacuum step lies 0.26 ± 0.05 V from that of the stack with no layer, for an unknown cause. So the zero of these shifts is unsure by about that much, and those from the blank were mostly more negative than the measured ones. This layer's mean shift is negative from the blank and positive from the stack with no layer, so the calculation doesn't show which way it moves a threshold.", "threshold_shift_of_all_cells_V": {"mean": -0.23, "standard_error": 0.07, "cells": 128, "mean_from_the_stack_with_no_layer": 0.035}, "r2SCAN": {"vacuum_step_hafnia_less_silica_eV": -3.527, "slab_gap_eV": 1.755, "highest_filled_state_shares": {"O": 0.95, "Si": 0.05, "Hf": 0.0, "Nb": 0.0, "Mg": 0.0}, "lowest_empty_state_shares": {"O": 0.3, "Si": 0.0, "Hf": 0.05, "Nb": 0.65, "Mg": 0.0}, "threshold_shift_V": 2.002, "largest_force_left_eV_per_angstrom": 0.108, "dopants": {"Mg": {"effective_coordination_number": 5.12, "oxygen_bond_angstrom": 2.059, "share_of_its_oxygens_on_Si": 0.11, "share_of_its_oxygens_on_Hf": 0.67}, "Nb": {"effective_coordination_number": 4.49, "oxygen_bond_angstrom": 1.904, "share_of_its_oxygens_on_Si": 0.36, "share_of_its_oxygens_on_Hf": 0.48}}, "Si_O_Si_bridges": 44, "oxygens_on_one_Si": 9, "O_O_bonds": 0}, "structure_from_the_learned_potentials": {"cell_angstrom": [10.5, 10.5, 29.0], "elements": "O Si Si O O O Si O O O O Si O Si Si O Si Si O O O Si Si O O O O O O O O O Si O O O Si Si O O O Si O O O O Si O Si O Si O O O O Si O O Si Si O O Si Si O O Si O Si O O O Hf O O Hf O O Hf O O O Hf Hf Hf O O Hf O O Hf O O Hf O O O Hf O O O O O O Hf Hf O O O O O O O O O O O Hf Hf O O O O O O Hf Hf O O Hf O O Hf Hf Hf O O O O Hf O Hf Hf Hf Nb O O O O O Nb O O Mg O O O Nb Nb Nb O Mg O Nb O O O O O", "tags": "1101111001111010111110111011011110010100000000110000011001111100100100001221221122211221221112221111111221112112122212211121221222112222211112211111111111111111111111111", "positions_angstrom": [[1.517, 2.486, 9.388], [1.715, 7.933, 9.162], [0.545, 3.571, 8.67], [0.827, 1.761, 11.825], [0.075, 4.664, 9.799], [6.861, 2.742, 12.243], [4.175, 4.423, 12.791], [4.433, 6.752, 5.083], [5.133, 9.379, 5.579], [9.071, 9.604, 10.881], [4.872, 5.547, 9.306], [10.085, 6.133, 10.271], [6.056, 1.172, 14.475], [8.955, 9.348, 6.72], [4.455, 7.434, 13.082], [5.259, 4.156, 5.139], [9.177, 9.832, 12.447], [7.355, 7.679, 13.937], [8.998, 0.944, 12.834], [5.59, 1.791, 9.974], [5.384, 4.245, 13.917], [8.358, 6.497, 7.973], [3.704, 9.645, 10.913], [4.666, 3.755, 11.424], [6.895, 8.079, 15.454], [4.256, 7.725, 7.521], [8.695, 6.458, 9.538], [0.152, 9.521, 13.114], [6.817, 6.023, 7.897], [9.639, 3.56, 12.453], [8.117, 8.906, 13.239], [6.066, 7.355, 13.005], [5.982, 0.357, 9.292], [9.848, 2.943, 7.696], [9.446, 10.3, 7.934], [3.89, 8.752, 12.309], [4.066, 5.213, 5.517], [1.474, 1.195, 10.431], [5.896, 3.523, 7.549], [5.955, 1.586, 5.624], [10.474, 4.151, 5.406], [6.244, 3.152, 6.004], [1.408, 8.662, 7.757], [2.59, 8.597, 5.516], [10.284, 9.016, 5.794], [8.441, 7.936, 7.294], [6.019, 3.04, 10.865], [9.177, 1.765, 10.326], [6.064, 0.06, 6.238], [7.864, 3.404, 5.817], [1.165, 8.214, 6.224], [2.559, 4.74, 5.07], [1.379, 4.453, 7.573], [7.539, 0.159, 9.316], [0.506, 0.114, 9.76], [1.242, 4.994, 6.021], [0.971, 6.608, 6.052], [2.441, 6.494, 8.971], [9.728, 2.05, 11.828], [9.244, 0.181, 9.571], [5.162, 9.799, 10.244], [6.848, 4.068, 9.911], [9.262, 3.897, 6.481], [3.867, 6.323, 8.31], [2.766, 8.752, 10.003], [5.434, 0.229, 7.737], [4.122, 8.143, 5.922], [0.44, 7.464, 10.007], [6.134, 4.733, 8.611], [9.126, 5.378, 7.123], [7.634, 10.082, 6.08], [3.843, 5.244, 7.116], [4.681, 4.142, 16.969], [5.496, 7.684, 22.114], [5.494, 10.407, 21.92], [0.246, 0.589, 18.285], [8.995, 7.683, 22.112], [7.247, 5.197, 23.875], [2.116, 6.577, 15.699], [5.783, 5.911, 16.748], [8.998, 10.407, 21.921], [0.244, 2.756, 23.925], [8.995, 3.904, 23.502], [10.246, 5.823, 18.5], [9.137, 3.17, 19.998], [3.744, 5.198, 23.875], [8.993, 2.433, 22.112], [2.33, 8.741, 20.167], [3.744, 8.006, 23.927], [7.245, 2.756, 23.93], [8.794, 8.397, 19.932], [0.095, 7.239, 20.19], [3.472, 7.332, 17.176], [8.996, 9.153, 23.504], [0.246, 8.006, 23.927], [0.246, 10.448, 23.878], [8.461, 3.419, 14.684], [5.353, 2.766, 19.807], [3.148, 4.811, 15.879], [7.263, 0.187, 16.827], [0.452, 4.229, 19.619], [7.15, 7.031, 20.306], [9.066, 2.133, 18.249], [0.244, 5.198, 23.875], [1.996, 3.903, 23.502], [9.56, 2.872, 16.307], [3.741, 7.259, 20.338], [3.642, 3.776, 18.731], [7.245, 10.446, 23.877], [3.666, 1.852, 20.404], [9.723, 8.878, 15.632], [8.997, 5.157, 21.918], [5.986, 4.344, 18.762], [1.996, 10.406, 21.92], [5.496, 5.158, 21.919], [5.496, 2.433, 22.115], [7.304, 2.101, 20.306], [5.496, 3.904, 23.502], [7.245, 6.569, 22.402], [6.281, 3.021, 16.173], [0.755, 3.277, 15.387], [8.671, 7.276, 18.166], [1.996, 2.432, 22.112], [7.152, 9.643, 20.067], [3.745, 2.757, 23.928], [3.745, 1.317, 22.403], [6.968, 6.048, 18.464], [7.246, 8.005, 23.929], [1.994, 5.157, 21.919], [1.996, 9.153, 23.503], [5.953, 7.985, 18.223], [3.91, 9.761, 19.766], [0.244, 6.568, 22.401], [5.496, 9.154, 23.504], [0.244, 1.318, 22.402], [1.995, 7.684, 22.111], [3.745, 10.447, 23.878], [1.318, 9.512, 18.723], [9.126, 9.844, 18.587], [2.062, 2.932, 19.645], [2.952, 3.515, 13.37], [7.244, 1.318, 22.404], [3.745, 6.569, 22.401], [5.445, 8.628, 20.12], [9.692, 5.19, 13.463], [5.609, 1.494, 18.325], [4.107, 7.412, 14.693], [2.929, 0.589, 10.932], [9.526, 4.651, 17.01], [3.817, 5.998, 12.591], [2.435, 2.625, 14.971], [4.721, 9.805, 16.353], [8.442, 4.882, 19.313], [8.245, 8.904, 16.804], [1.859, 8.582, 15.258], [3.894, 2.271, 16.169], [1.975, 0.926, 14.586], [0.583, 9.82, 14.928], [6.705, 2.888, 14.152], [5.005, 7.871, 16.451], [9.888, 6.125, 11.884], [7.549, 0.676, 18.795], [0.67, 5.799, 14.343], [5.646, 0.951, 16.411], [8.243, 6.284, 14.009], [1.041, 6.511, 17.282], [0.228, 1.635, 20.267], [1.62, 2.03, 18.032], [10.382, 0.824, 16.299]]}, "structure_after_r2SCAN": {"cell_angstrom": [10.5, 10.5, 29.0], "elements": "O Si Si O O O Si O O O O Si O Si Si O Si Si O O O Si Si O O O O O O O O O Si O O O Si Si O O O Si O O O O Si O Si O Si O O O O Si O O Si Si O O Si Si O O Si O Si O O O Hf O O Hf O O Hf O O O Hf Hf Hf O O Hf O O Hf O O Hf O O O Hf O O O O O O Hf Hf O O O O O O O O O O O Hf Hf O O O O O O Hf Hf O O Hf O O Hf Hf Hf O O O O Hf O Hf Hf Hf Nb O O O O O Nb O O Mg O O O Nb Nb Nb O Mg O Nb O O O O O", "tags": "1101111001111010111110111011011110010100000000110000011001111100100100001221221122211221221112221111111221112112122212211121221222112222211112211111111111111111111111111", "positions_angstrom": [[1.492, 2.487, 9.41], [1.705, 7.931, 9.154], [0.545, 3.571, 8.67], [0.72, 1.805, 11.842], [0.075, 4.662, 9.81], [6.667, 2.743, 12.236], [3.961, 4.454, 12.65], [4.433, 6.752, 5.083], [5.133, 9.379, 5.579], [8.992, 9.562, 10.843], [4.878, 5.56, 9.308], [10.072, 6.13, 10.246], [5.739, 1.208, 14.393], [8.955, 9.348, 6.72], [4.256, 7.435, 12.982], [5.259, 4.156, 5.139], [9.02, 9.81, 12.4], [7.145, 7.681, 13.857], [8.88, 0.921, 12.797], [5.513, 1.794, 9.935], [5.13, 4.301, 13.829], [8.358, 6.497, 7.973], [3.632, 9.7, 10.9], [4.517, 3.761, 11.324], [6.638, 8.086, 15.366], [4.256, 7.725, 7.521], [8.675, 6.454, 9.541], [-0.035, 9.443, 13.103], [6.817, 6.023, 7.897], [9.447, 3.549, 12.442], [7.912, 8.922, 13.187], [5.863, 7.33, 12.934], [5.941, 0.355, 9.285], [9.848, 2.943, 7.696], [9.446, 10.3, 7.934], [3.757, 8.809, 12.301], [4.066, 5.213, 5.517], [1.401, 1.219, 10.461], [5.896, 3.523, 7.549], [5.955, 1.586, 5.624], [10.474, 4.151, 5.406], [6.244, 3.152, 6.004], [1.408, 8.662, 7.757], [2.59, 8.597, 5.516], [10.284, 9.016, 5.794], [8.441, 7.936, 7.294], [5.897, 3.054, 10.814], [9.097, 1.759, 10.306], [6.064, 0.06, 6.238], [7.864, 3.404, 5.817], [1.165, 8.214, 6.224], [2.559, 4.74, 5.07], [1.379, 4.453, 7.573], [7.493, 0.153, 9.314], [0.442, 0.122, 9.817], [1.242, 4.994, 6.021], [0.971, 6.608, 6.052], [2.453, 6.502, 8.997], [9.612, 2.044, 11.809], [9.194, 0.174, 9.554], [5.103, 9.83, 10.261], [6.81, 4.066, 9.935], [9.262, 3.897, 6.481], [3.867, 6.323, 8.31], [2.71, 8.81, 9.983], [5.434, 0.229, 7.737], [4.122, 8.143, 5.922], [0.434, 7.455, 10.007], [6.134, 4.733, 8.611], [9.126, 5.378, 7.123], [7.634, 10.082, 6.08], [3.843, 5.244, 7.116], [4.364, 4.165, 16.862], [5.068, 7.75, 22.02], [5.067, 10.473, 21.826], [-0.141, 0.635, 18.198], [8.568, 7.749, 22.018], [6.82, 5.264, 23.781], [1.828, 6.59, 15.666], [5.498, 5.916, 16.628], [8.57, 10.473, 21.827], [-0.183, 2.823, 23.831], [8.568, 3.971, 23.408], [9.891, 5.868, 18.41], [8.741, 3.194, 19.881], [3.317, 5.264, 23.782], [8.566, 2.499, 22.018], [1.891, 8.726, 20.039], [3.317, 8.072, 23.833], [6.817, 2.822, 23.837], [8.376, 8.435, 19.843], [-0.279, 7.338, 20.125], [3.231, 7.294, 17.103], [8.569, 9.22, 23.41], [-0.182, 8.072, 23.833], [-0.181, 10.514, 23.784], [8.176, 3.442, 14.648], [4.938, 2.779, 19.687], [2.843, 4.809, 15.758], [6.918, 0.22, 16.746], [0.056, 4.29, 19.58], [6.741, 7.046, 20.218], [8.685, 2.177, 18.152], [-0.183, 5.264, 23.782], [1.568, 3.97, 23.408], [9.305, 2.908, 16.218], [3.32, 7.257, 20.24], [3.263, 3.795, 18.621], [6.818, 10.513, 23.784], [3.238, 1.891, 20.306], [9.494, 8.907, 15.636], [8.57, 5.224, 21.824], [5.586, 4.393, 18.699], [1.569, 10.472, 21.827], [5.068, 5.224, 21.825], [5.068, 2.499, 22.021], [6.898, 2.13, 20.214], [5.068, 3.97, 23.408], [6.817, 6.635, 22.308], [5.965, 3.042, 16.112], [0.455, 3.317, 15.22], [8.318, 7.319, 18.092], [1.568, 2.498, 22.019], [6.721, 9.662, 19.994], [3.318, 2.823, 23.834], [3.318, 1.384, 22.31], [6.608, 6.065, 18.359], [6.818, 8.072, 23.835], [1.567, 5.224, 21.825], [1.568, 9.22, 23.409], [5.615, 8.006, 18.12], [3.48, 9.754, 19.688], [-0.183, 6.634, 22.307], [5.069, 9.22, 23.41], [-0.184, 1.384, 22.308], [1.568, 7.75, 22.017], [3.318, 10.514, 23.785], [0.948, 9.562, 18.586], [8.738, 9.907, 18.551], [1.667, 3.005, 19.544], [2.715, 3.567, 13.217], [6.817, 1.384, 22.31], [3.317, 6.635, 22.307], [5.026, 8.62, 19.982], [9.498, 5.202, 13.399], [5.219, 1.523, 18.22], [3.856, 7.399, 14.589], [2.855, 0.634, 10.979], [9.265, 4.693, 16.927], [3.61, 6.03, 12.44], [2.149, 2.687, 14.813], [4.394, 9.811, 16.243], [8.072, 4.904, 19.19], [7.94, 8.967, 16.698], [1.628, 8.601, 15.274], [3.568, 2.308, 16.06], [1.681, 0.966, 14.538], [0.356, 9.831, 14.895], [6.427, 2.94, 14.101], [4.716, 7.884, 16.306], [9.816, 6.129, 11.862], [7.142, 0.711, 18.704], [0.436, 5.843, 14.33], [5.302, 0.967, 16.279], [8.035, 6.293, 13.93], [0.81, 6.492, 17.3], [-0.174, 1.674, 20.182], [1.159, 2.157, 17.927], [10.049, 0.865, 16.223]]}, "run_times": ["melt and quench of 2 cells with the learned potential PET-MAD, 64 runs (169 atoms): 3,470 to 7,090 s each on 4 vCPUs (AMD EPYC, Intel Xeon).", "r²SCAN relaxation, 128 runs (169 atoms): 114 to 1,054 s each on 16 vCPUs (AMD EPYC, Intel Xeon).", "HSE06 single point, 4 runs (169 atoms): 475 to 845 s each on 16 vCPUs (AMD EPYC, Intel Xeon)."]}